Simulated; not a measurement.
{"formula": "LaRu2Ge2", "space_group": "I4/mmm", "property": "electric field gradients and quadrupole couplings", "method": {"name": "r²SCAN", "program": "dft", "known_error": "In our tests on 74 crystals, 83 quadrupole couplings of various elements lay typically 10% from the measured ones, and within 25% four times in five, though small ones can be far off."}, "notes": ["The gradients are for atoms at rest. Vzz is the tensor's principal value of largest size. A coupling is the size of eQVzz/h, for the isotope's tabulated quadrupole moment Q (Stone, IAEA, INDC(NDS)-0833, 2021)."], "caution": "Some of these results are doubtful; see the notes after them.", "structure": {"cell": {"a": 4.309, "c": 10.134}, "sites": [["La", "2a", 0, 0, 0], ["Ru", "4d", 0, 0.5, 0.25], ["Ge", "4e", 0, 0, 0.3625]], "relaxed_in": "r²SCAN", "starting_structure": "a calculated one from the Materials Project"}, "values": {"sites": {"La": {"Vzz_1e21_V_per_m2": -18.4, "asymmetry": 0.0, "Vzz_axis": "along c (towards a neighbouring Ge)", "isotope": "139La", "quadrupole_coupling_size_MHz": 91.6, "highest_NQR_line_MHz": 19.6}, "Ru": {"Vzz_1e21_V_per_m2": 3.92, "asymmetry": 0.0, "isotope": "101Ru", "quadrupole_coupling_size_MHz": 43.5, "highest_NQR_line_MHz": 13.1}, "Ge": {"Vzz_1e21_V_per_m2": 8.23, "asymmetry": 0.0, "isotope": "73Ge", "quadrupole_coupling_size_MHz": 39.0, "highest_NQR_line_MHz": 6.5}}}, "ground_state": {"method": "r²SCAN", "program": "dft", "energy_above_hull_meV_per_atom": 0, "magnetic_order": "none"}, "notes_on_the_results": {"notes": ["At Ru and Ge, a coarser mesh of k-points may change the gradient by up to a quarter, or by 0.04 × 10²¹ V/m² where it is small."]}, "run_times": {"this_property": ["r²SCAN single point with electric field gradients, 2 runs (5 atoms): 14 s (2,025 k-points) and 21 s (4,608 k-points) on 4 vCPUs (AMD EPYC)."]}}